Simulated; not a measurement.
{"film": "amorphous Ga–Zn oxide (Ga:Zn = 1:1)", "defect": "one N in place of an O", "series": "N atoms in place of O in amorphous Ga–Zn oxide (Ga:Zn = 1:1), from site to site", "method": "Plane-wave PAW DFT in our DFT code, at the one k-point (¼, ¼, ¼) and at the film's own fixed lattice. r²SCAN found the structures, with the middle of a smooth cutoff at 330 eV in the searches and then at 540 eV. HSE06, DD-PBE0 and HISS are single points at those structures, at 510 eV. DD-PBE0 has 1/ε∞ = 0.306 of exact exchange, by the film's calculated ε∞, and HISS is a double range-separated hybrid. An even number of electrons was relaxed without spin, and then tested for a lower magnetic state in r²SCAN, but not in the hybrids. \"HSE06, relaxed\" is no single point, but has each structure converged again in HSE06. At each charge DFT relaxed starting structures about the site. Where a first round of those gave a form of the wanted sort, with an even number of electrons, a learned potential proposed more. The lowest form of that sort was taken, which needn't be the lowest in the cell. Where hops were searched, it then settled, step by step, into any lower minimum that it reaches with its charge kept, either over less than 0.2 eV or, if that minimum is no hop away, by a way no higher than its lowest hop. The film wasn't annealed about it. At −1 it's the ion N³⁻ at the chosen O's site, or within 2.5 Å of it. At 0 that N has one hole, and at +1 it's bonded to a neighbouring O, wherever the two then lie. A lone N with two holes, or one that is bonded to several O, wasn't searched. A single hole counts as trapped if two atoms have at least 0.45 of its spin in r²SCAN, by Hirshfeld's moments. r²SCAN tends to spread a hole, and to distort the film too little about it. It may find none where a hybrid would, and the hybrids' single points may bind one too weakly. That, or a missed form, would make the correlation energy U too low. A formation energy has the Fermi level at the same method's conduction edge, counts N from ½N₂ and O from ½O₂ at rest, and has Kumagai and Oba's correction for a charge's images. A level (q/q′) is the Fermi level at which those charges' lowest forms tie. Unless they say otherwise, levels are counted from the same method's conduction edge in the perfect cell, with its atoms at rest, so a positive one is in the band. The valence edge is that cell's highest filled level, and a level under it means that the holes would rather be in the band. Two charges' forms may lie at different places, and what is calculated from both then includes the energy of that move. The edges are from a 2×2×2 mesh through Γ. Electrons that spread over more than a quarter of the atoms are the band's, and give no value. Atoms' charges and spins, lengths and harmonic wavenumbers are r²SCAN's, the last with all but the defect's own atoms held. A free energy adds the ideal gases, those atoms' modes and an O₂'s spin states, less the chosen O's three modes for each O of the film that those atoms include or replace, and no other change in the film's vibrations or edges. To see whether the glass itself had relaxed, each of r²SCAN's forms was undone and relaxed, which can miss a gain. A form one hop away wasn't, and may include one. It's the end of a hop that was recorded, and others may end lower. In, Ga and Zn count as bonded to O, F or N within 2.65, 2.35 and 2.5 Å, and to Cl within 0.35 more. Two anions are bonded within 2.1 Å, or 2.3 with Cl. A metal's count of O leaves out an added O₂. Its bond to O is broken or made if it passes that length by 0.15 Å on both sides. Coordinates are in Å from the middle of the defect's anions, or from the O that has most of a lone hole, as are a form's distances to the chosen site and to other forms. The film's change leaves out any atom that is added or taken out, with its bonds.", "film's_making": "The film is modelled by 8 cubic, periodic and stoichiometric cells of 162 atoms, with no surface and no hydrogen of their own. A learned potential cooled each from a melt, at 10 K/ps from 1,900 to 700 K, at no pressure. r²SCAN relaxed the cells to zero pressure, though a cube keeps a shear stress of about 1 GPa, and aged them: it put a vacancy (neutral, and +2) or a proton at each O, or a hydride beside each metal atom, relaxed, undid that and relaxed again, and kept any form that was over 0.04 eV lower with no O–O or metal–metal bond. A wider search can still find lower ones. A sputtered or ALD film isn't made so, and its structure may differ.", "known_errors": "At 30 sites of ten such defects in three compositions, r²SCAN's search was repeated with up to twice the starts and other random shakes. Of their 55 forms, 51 kept their energy within 0.05 eV. The other four differed by 0.3 to 0.5 eV (20 to 35% of r²SCAN's mean gap), two each way, so a search can miss a lower form. In cells four times as large, relaxed again in r²SCAN at the lower cutoff and with no new search, 55 formation energies moved by 0.13 eV, and 39 levels by 0.12 (root mean squares; both about 9% of that gap). Those of charged added O, of two holes and of two trapped electrons moved by up to 0.5. At the same structures, 16 r²SCAN levels differed in VASP by 0.04 eV, and 47 formation energies by 0.08 (root mean squares; 3 and 6% of that gap). From each method's conduction edge, 27 two-electron levels of added O, and of N, F or Cl in an O's place, lay on average 0.60 eV higher in r²SCAN than in the RPA with G₀W₀'s edge, and 0.42 higher in HSE06 (20 and 14% of G₀W₀'s gap). DD-PBE0's and HISS's differed from the RPA's by 2 and 4% of it (root mean squares).", "lab_check": "No energy or level of this defect in an amorphous film was compared with a measurement, so those and their trends with composition are unchecked. In crystals, the enthalpies of making Zn₃N₂, GaN and InN from their metals' oxides and N₂, with O₂ given off, were compared with measured ones, at 298 K and with r²SCAN's harmonic modes. HSE06's were 8% too low (0.39 eV for each N; a root mean square), which misses our bar of 0.2 eV, DD-PBE0's 8%, r²SCAN's 6% and HISS's 3%. HSE06's changes between metals were off by 22% of the measured changes, within our bar of 50%. In crystalline ZnO, the (0/−1) level's depth under the conduction edge was compared with a measured optical threshold. HSE06's was 45% too shallow (0.95 eV), which misses our bar of 0.3 eV, r²SCAN's 72%, DD-PBE0's 30% and HISS's 27%, though a threshold can overstate a level's depth. There HSE06 puts most of the neutral form's hole on N, as is observed. The level's change between oxides is unchecked. HSE06's gap of amorphous InGaZnO₄ is 21% under measured ones, and DD-PBE0's and HISS's are 8 to 9% over.", "cell": {"atoms": "Ga36 Zn36 O90", "side_Å": 12.71, "film's_density_g/cm³": 5.17}, "site": "cell 3, site 89 (GaZn3), an O that was chosen at random, apart from its cell's others", "that_O_in_the_perfect_film": {"its_metals_(and_how_many_O_each_has)": "Ga at 1.83 Å (4 O), Zn at 1.97 Å (4 O), Zn at 2.07 Å (4 O), Zn at 2.31 Å (4 O)", "Bader_charge_e": -1.32, "electron's_potential_energy_over_the_mean_at_O_eV": 0.11, "atoms_within_3.5_Å_of_it_xyz": "O 0.00 0.00 0.00; Ga -0.94 -1.22 0.99; Zn 0.05 -0.37 -1.94; Zn -0.78 1.84 0.53; Zn 1.81 1.36 0.47; O -1.75 -1.19 -1.99; O 0.77 2.81 -0.26; Ga -2.76 0.01 -0.99; O -2.39 1.69 -0.43; O -1.10 1.42 2.39; O 1.30 -1.94 -1.88; O -0.54 -1.12 2.74; O 1.88 0.66 2.30; O -2.80 -1.04 0.60; O -0.59 -2.99 0.39; O 3.20 0.17 -0.07; O -0.24 1.17 -2.98; Ga 1.18 -3.01 -0.35; Zn 2.83 -0.91 1.58; Ga 0.36 0.51 3.31"}, "cell's_gap_eV": {"r²SCAN": 1.62, "HSE06": 2.84, "DD-PBE0": 4.11, "HISS": 3.76, "HSE06, relaxed": 2.87}, "calculated_static_permittivity_in_the_correction": 10.8, "charges": [{"charge": "+1", "starting_structures": "33, of which 2 shared their charge with a band, or had no bond to hold it", "it_is": "N bonded to an O", "bonds": ["O–N at 1.560 Å"], "its_anions": [{"atom": "O", "its_metals_(and_how_many_O_each_has)": "Ga at 1.98 Å (5 O), Zn at 2.03 Å (4 O)", "Bader_charge_e": -0.9}, {"atom": "N", "its_metals_(and_how_many_O_each_has)": "Ga at 1.89 Å (3 O), Zn at 2.03 Å (3 O), Zn at 2.11 Å (3 O)", "Bader_charge_e": -0.96}], "from_the_chosen_site_Å": 1.19, "film's_change": {"furthest_move": "O by 1.10 Å", "move_over_0.5_Å": "1 O and 1 Zn", "bonds_broken": "1 Zn–O", "bonds_made": "1 Zn–O"}, "atoms_within_3.5_Å_xyz": "O 0.48 0.16 0.59; N -0.48 -0.16 -0.59; Zn -1.30 1.69 -0.46; Ga -1.74 -1.38 0.11; Ga -0.55 0.33 2.27; Zn 2.15 -1.00 0.43; Zn 1.69 1.72 -1.20; O -1.87 1.37 1.39; Zn -0.52 -0.40 -2.69; O -1.61 -1.24 1.92; O 2.64 0.09 -1.11; O 0.16 2.77 -1.31; O 1.42 -2.73 0.18; Ga 0.45 -3.11 -1.29; O -1.31 -3.14 -0.52", "its_own_atoms'_wavenumbers_cm⁻¹": [715, 632, 521, 434, 311, 291], "highest_filled_Kohn–Sham_level,_where_it's_over_the_valence_edge_and_lies_at_the_defect,_from_the_conduction_edge_eV": {"DD-PBE0": -3.96, "HSE06, relaxed": -2.6}, "formation_energy_eV": {"r²SCAN": 5.92, "HSE06": 6.17, "DD-PBE0": 6.79, "HISS": 6.88, "HSE06, relaxed": 6.17}, "of_which_the_images'_correction_in_r²SCAN_eV": 0.14, "to_add_for_a_free_energy_eV": {"against": "1 bar of N₂ and 0.2 bar of O₂"}}, {"charge": "0", "starting_structures": "8, of which 1 shared their charge with a band, or had no bond to hold it", "its_anions": [{"atom": "N", "its_metals_(and_how_many_O_each_has)": "Ga at 1.89 Å (3 O), Zn at 1.96 Å (3 O), Zn at 2.05 Å (3 O), Zn at 2.24 Å (3 O)", "Bader_charge_e": -1.23, "spin": 0.67}], "atoms_with_at_least_0.1_of_the_hole's_spin": [{"atom": "N", "its_metals_(and_how_many_O_each_has)": "Ga at 1.89 Å (3 O), Zn at 1.96 Å (3 O), Zn at 2.05 Å (3 O), Zn at 2.24 Å (3 O)", "Bader_charge_e": -1.23, "spin": 0.67, "is_the_defect's_own_atom": true}], "from_the_chosen_site_Å": 0.06, "film's_change": {"furthest_move": "O by 0.09 Å"}, "atoms_within_3.5_Å_xyz": "N 0.00 0.00 0.00; Ga -0.98 -1.27 1.01; Zn 0.05 -0.42 -1.92; Zn -0.78 1.80 0.60; Zn 1.75 1.31 0.46; O -2.34 1.60 -0.44; O 0.74 2.82 -0.23; O -1.76 -1.24 -2.01; Ga -2.78 -0.07 -0.98; O 1.82 0.60 2.30; O -1.14 1.38 2.45; O 1.29 -2.02 -1.89; O -0.61 -1.18 2.77; O -2.83 -1.11 0.60; O -0.63 -3.07 0.40; O 3.16 0.13 -0.06; O -0.24 1.11 -3.00; Ga 1.14 -3.07 -0.35; Zn 2.81 -0.96 1.59; Ga 0.32 0.45 3.34", "formation_energy_eV": {"r²SCAN": 4.6, "HSE06": 4.74, "DD-PBE0": 4.78, "HISS": 4.87, "HSE06, relaxed": 4.74}}, {"charge": "−1", "starting_structures": "24", "it_is": "a nitride ion", "its_anions": [{"atom": "N", "its_metals_(and_how_many_O_each_has)": "Ga at 1.83 Å (3 O), Zn at 1.91 Å (3 O), Zn at 2.01 Å (3 O), Zn at 2.02 Å (3 O)", "Bader_charge_e": -1.61}], "from_the_chosen_site_Å": 0.06, "film's_change": {"furthest_move": "Zn by 0.25 Å"}, "atoms_within_3.5_Å_xyz": "N 0.00 0.00 0.00; Ga -0.93 -1.23 0.99; Zn 0.01 -0.36 -1.88; Zn -0.85 1.74 0.52; Zn 1.61 1.13 0.45; O 0.72 2.80 -0.24; Ga -2.76 -0.03 -0.96; O -1.79 -1.21 -2.04; O 1.29 -2.01 -1.89; O -1.13 1.43 2.45; O -2.53 1.67 -0.37; O -0.62 -1.14 2.78; O -2.82 -1.12 0.60; O 1.89 0.62 2.39; O -0.62 -3.06 0.43; O 3.20 0.13 -0.03; Ga 1.14 -3.02 -0.33; O -0.25 1.14 -3.03; Zn 2.80 -0.95 1.61; Ga 0.32 0.48 3.32", "its_own_atoms'_wavenumbers_cm⁻¹": [729, 614, 402], "highest_filled_Kohn–Sham_level,_where_it's_over_the_valence_edge_and_lies_at_the_defect,_from_the_conduction_edge_eV": {"r²SCAN": -0.77, "HSE06": -1.77, "DD-PBE0": -2.96, "HISS": -2.53, "HSE06, relaxed": -1.79}, "formation_energy_eV": {"r²SCAN": 3.83, "HSE06": 3.56, "DD-PBE0": 3.09, "HISS": 3.42, "HSE06, relaxed": 3.54}, "of_which_the_images'_correction_in_r²SCAN_eV": 0.15, "to_add_for_a_free_energy_eV": {"against": "1 bar of N₂ and 0.2 bar of O₂", "100 °C": -0.05}}], "between_the_charges'_forms_in_r²SCAN_Å": {"+1 and 0": 1.2, "+1 and −1": 1.2, "0 and −1": 0.0}, "levels_from_the_conduction_edge_eV": {"(+1/−1)": {"r²SCAN": -1.04, "HSE06": -1.3, "DD-PBE0": -1.85, "HISS": -1.73, "HSE06, relaxed": -1.32}, "(+1/0)": {"r²SCAN": -1.33, "HSE06": -1.43, "DD-PBE0": -2.01, "HISS": -2.02, "HSE06, relaxed": -1.44}, "(0/−1)": {"r²SCAN": -0.76, "HSE06": -1.18, "DD-PBE0": -1.68, "HISS": -1.44, "HSE06, relaxed": -1.19}}, "those_levels_over_the_valence_edge_eV": {"(+1/−1)": {"r²SCAN": 0.57, "HSE06": 1.54, "DD-PBE0": 2.27, "HISS": 2.03, "HSE06, relaxed": 1.55}, "(+1/0)": {"r²SCAN": 0.29, "HSE06": 1.42, "DD-PBE0": 2.1, "HISS": 1.74, "HSE06, relaxed": 1.43}, "(0/−1)": {"r²SCAN": 0.86, "HSE06": 1.67, "DD-PBE0": 2.43, "HISS": 2.32, "HSE06, relaxed": 1.68}}, "correlation_energy_U,_the_second_electron's_level_less_the_first's_eV": {"r²SCAN": 0.57, "HSE06": 0.25, "DD-PBE0": 0.33, "HISS": 0.57, "HSE06, relaxed": 0.24}, "stablest_of_these_charges_at_the_conduction_edge,_before_any_hop": {"r²SCAN": "−1", "HSE06": "−1", "DD-PBE0": "−1", "HISS": "−1", "HSE06, relaxed": "−1"}, "those_methods_agree_on_it": true, "formation_energy_of_this_site's_bare_vacancy,_before_any_settling_elsewhere,_by_charge_eV": {"+2": {"r²SCAN": 5.34, "HSE06": 5.71, "DD-PBE0": 6.84, "HISS": 6.89, "HSE06, relaxed": 5.75}, "0": {"r²SCAN": 3.94, "HSE06": 3.76, "DD-PBE0": 3.89, "HISS": 4.26, "HSE06, relaxed": 3.75}}, "energy_of_filling_it_from_½N₂,_with_electrons_at_the_conduction_edge_eV": {"from charge 0 to −1": {"r²SCAN": -0.11, "HSE06": -0.19, "DD-PBE0": -0.8, "HISS": -0.84, "HSE06, relaxed": -0.21}, "from charge +2 to −1": {"r²SCAN": -1.5, "HSE06": -2.15, "DD-PBE0": -3.75, "HISS": -3.47, "HSE06, relaxed": -2.21}}, "note_on_the_runs": "A run of rough relaxations has up to four, with the time of all and the steps of the longest.", "run_times": ["rough r²SCAN relaxations of a search, in our DFT code, 28 runs (162 atoms): 126 to 1,305 s each on 4 vCPUs (AMD EPYC, Intel Xeon).", "relaxations with a learned potential, and not DFT, 2 runs (162 atoms): 6 s each on one shared H100.", "r²SCAN relaxation and single point, in our DFT code, 4 runs (162 atoms): 328 to 587 s each on 8 vCPUs (Intel Xeon).", "single points in HSE06, DD-PBE0, HISS, with the search for lower states, in our DFT code, 4 runs (162 atoms): 46 to 104 s each on one H100.", "HSE06 relaxation and single point, in our DFT code, 4 runs (162 atoms): 20 to 87 s each on one H100.", "r²SCAN force constants by finite differences, in our DFT code, 3 runs (162 atoms): 403 to 579 s each on 8 vCPUs (AMD EPYC, Intel Xeon).", "the molecule N₂ in each method, with its modes, in our DFT code (2 atoms): 127 s on 8 vCPUs (AMD EPYC).", "the molecule O₂ in each method, in our DFT code (2 atoms): 79 s on one H200.", "single points in r²SCAN, HSE06, DD-PBE0, HISS, with the search for lower states, in our DFT code (162 atoms): 125 s on one H100.", "single points in HSE06, with the search for lower states, in our DFT code (162 atoms): 37 s on one H100."]}